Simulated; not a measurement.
{"formula": "Zn3Se2S", "space_group": "Cc", "property": "core-level binding energy in X-ray photoemission", "of": {"line": "Zn 2p3/2"}, "method": {"name": "HSE06 without the valence electrons' spin–orbit coupling, with a core electron taken out of one atom in a supercell of 36 atoms, and the valence electrons relaxed (ΔSCF)", "program": "dft", "known_error": "In our tests without moments, this calculation in HSE06 put 15 measured lines of elements past Ti too low by 0.4 to 2.8 eV, so only differences between one element's crystals should be set against measurements."}, "notes": ["The hole leaves the supercell charged. The DFT code adds 0.36 eV for its periodic images, with the electrons' permittivity of 6.1 that it gives in r²SCAN.", "Counted from the valence band's top, an energy tells as much of that top as of the atom's charge, and a spectrum that is counted from the Fermi level would lie higher.", "The sites of Zn are numbered as the structure lists them, and a value without a site is the mean over its atoms.", "The energies are the calculation's own, with no measured line to set their scale. In the supercell, the DFT code's search for a lower state of the electrons was off. Satellites, vibrations and surfaces are left out.", "The remaining notes are on the crystal's structure and ground state.", "The gap in r²SCAN is typically 20 to 30% too narrow, by our tests."], "values": {"binding_energy_from_the_valence_band_top_eV": 1018.14, "binding_energy_from_the_valence_band_top_by_site_eV": {"Zn1": 1018.18, "Zn2": 1018.11, "Zn3": 1018.12}, "counted_from": "the valence band's top"}, "structure": {"cell": {"a": 6.825, "b": 11.823, "c": 6.822, "beta": 109.44}, "sites": [["Zn", "4a", 0, 0.0775, 0], ["Zn", "4a", 0.0034, 0.2432, 0.513], ["Zn", "4a", 0.0186, 0.4165, 0.0135], ["Se", "4a", 0.3817, 0.084, 0.1335], ["Se", "4a", 0.3826, 0.2521, 0.6334], ["S", "4a", 0.3823, 0.4187, 0.1342]], "relaxed_in": "r²SCAN", "starting_structure": "a calculated one from the Alexandria database"}, "ground_state": {"method": "r²SCAN", "program": "dft", "energy_above_hull_meV_per_atom": 5, "magnetic_order": "none"}, "notes_on_the_results": {"notes": ["The same calculation in plain r²SCAN gives a mean of 1023.81 eV. Part of that difference is the core's own, and alike in all of the element's crystals."]}, "run_times": {"this_property": ["HSE06 single point (12 atoms, 3×3×3 k-mesh): 18 s on 16 vCPUs (AMD EPYC).", "r²SCAN DFPT permittivity and Born charges with their ground state (12 atoms, 80 k-points, 7×7×7 k-mesh for the density and further k-points of its own for the field's response): 1.8 min on 16 vCPUs (AMD EPYC).", "pydefect, image-charge correction: 2 s on 4 vCPUs (Intel Xeon).", "HSE06 ΔSCF core-level binding energy from a ground state and a spin-polarised core-hole run, 3 runs (36 atoms, 9 k-points): 41 to 43 min each on 16 vCPUs (AMD EPYC), summing to 2.1 h.", "r²SCAN single point (12 atoms, 3×3×3 k-mesh): 13 s on 4 vCPUs (AMD EPYC).", "r²SCAN ΔSCF core-level binding energy from a ground state and a spin-polarised core-hole run, 3 runs (36 atoms, 9 k-points): 59 to 70 s each on 16 vCPUs (AMD EPYC), summing to 3.2 min.", "Together these used 35 vCPU-hours."]}}